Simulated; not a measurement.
{"formula": "SnTaO3", "space_group": "C2", "property": "point defect", "of": {"defect": "O vacancy", "site": ["O", "4c", 0.0486, 0.3298, 0.3336]}, "method": {"name": "HSE06 supercell at one k-point, with the atoms held where r²SCAN left them after a search in PBEsol, and corrected for its size", "program": "VASP 6.6.1, with our DFT code for the band gap and the permittivities, and pydefect 0.10.1 for the correction", "known_error": "Seven anion vacancies' levels were 0.5 eV from measured ones on average; those tests had no host whose gap r²SCAN closes."}, "notes": ["The values leave out spin–orbit coupling."], "caution": "Some of these results are doubtful; see the notes after them.", "values": {"stable_charges": [2, 1, 0], "transition_levels": [{"charges": "+2/+1", "above_valence_band_eV": 0.06, "below_conduction_band_eV": 0.0, "kind": "shallow donor"}, {"charges": "+1/0", "above_valence_band_eV": 0.06, "below_conduction_band_eV": 0.0, "kind": "shallow donor"}]}, "structure": {"cell": {"a": 5.303, "b": 9.185, "c": 7.049, "beta": 103.35}, "sites": [["Sn", "2a", 0, 0, 0], ["Sn", "2a", 0, 0.3326, 0], ["Ta", "2b", 0, 0.1632, 0.5], ["Ta", "2b", 0, 0.5016, 0.5], ["O", "4c", 0.0486, 0.3298, 0.3336], ["O", "4c", 0.1436, 0.0267, 0.3299], ["O", "4c", 0.1517, 0.6284, 0.3395]], "relaxed_in": "r²SCAN", "starting_structure": "a calculated one from the Alexandria database"}, "ground_state": {"method": "r²SCAN", "program": "our DFT code", "energy_above_hull_meV_per_atom": 108, "magnetic_order": "none"}, "notes_on_the_results": {"notes": ["Charges from +2 to −2 were calculated, in a supercell of 60 atoms whose images lie 9.7 Å apart. There, at one mean-value k-point, away from Γ, VASP relaxed 14 defect structures with PBEsol, and then, with r²SCAN, the best at each charge that the defect held. A relaxation stops, often at its first step in the second functional, once it is predicted to gain under 4 meV more in the first or 8 meV in the second, and that gain is counted. One that runs out of steps may have up to 50 meV left. The size correction (after Kumagai and Oba) uses a static permittivity of 34 to 53 by axis, from our DFT code's perturbation theory with r²SCAN. That functional gives this crystal next to no gap, so the permittivity is a rough one, from a coarse k-mesh that avoids the points of high symmetry. Of three sites it is on the one that is lowest at a charge of 0, by 0.07 and 0.41 eV in PBEsol. Its other charges were started only there, and on another site its levels may differ.", "VASP then ran HSE06 on two of the defect's structures and on the perfect cell, with the atoms held. Those are the states that were stable in r²SCAN or might become so, and the hybrid hasn't tested any other charge. The valence-band top is the perfect cell's highest level, moved by r²SCAN's step from its k-point to the true top, and the gap of 0.1 eV is HSE06's by our DFT code.", "As the Fermi level rises through the gap, the defect's charge goes from +2 to +1, then 0. (+2/+1) is shallow: no deeper state of its electron was found, and a hydrogen-like model with a calculated band mass of 0.11 free-electron masses binds it by under 0.01 eV. (+1/0) is shallow: no deeper state of its electron was found, and a hydrogen-like model with a calculated band mass of 0.11 free-electron masses binds it by under 0.01 eV. No negative state was found to be stable in the gap.", "Counting from the valence-band top, the study from r²SCAN's energies, in the same gap, has (+2/+1) shallow, under 0.01 eV from the conduction-band bottom by a hydrogen-like model; (+1/0) shallow, under 0.01 eV from the conduction-band bottom by a hydrogen-like model.", "At a charge of +2, its 2 nearest Ta (at first 1.98 to 2.02 Å away) move about 0.3 Å outwards, and its nearest Sn (at first 2.31 Å away) moves about 0.2 Å outwards.", "In HSE06 some of the charge is in a band at a charge of +1, so that state is left out.", "No search was made for a distortion that traps its electron on the host's atoms, and one so light is taken to stay free.", "These further numbers aren't settled. A state at a charge of +1 isn't counted, since some of the charge is in a band. If it is counted, then by HSE06's own states, at +2 and +1, (+2/+1) lies 1.39 eV inside the conduction band. The energy of so spread an electron depends on the cell. At its one k-point, the perfect crystal's lowest empty level lies 1.68 eV above the conduction-band bottom, and the electron gains up to 0.13 eV by exchange with itself.", "With so narrow a gap in r²SCAN the bands are far from parabolic, so the band mass is rough, and so is a shallow level's depth.", "A shallow level's depth isn't the hybrid's own, since the model takes its mass and permittivity from the study in r²SCAN. The level (+2/+1) lies so near the valence-band top that the charge +2 may not be stable. The level (+1/0) lies so near the valence-band top that the charge +1 may not be stable.", "In r²SCAN the crystal's bands meet or nearly do, so its step to the valence-band top is rough.", "The remaining notes are on the crystal's structure and ground state.", "The ground state's bands, in r²SCAN, touch or overlap only slightly, and that functional can close a real gap."]}, "run_times": {"this_property": ["Our DFT code, r²SCAN single point (10 atoms, 75 k-points): 5 s on 4 vCPUs (AMD EPYC 9R45).", "Our DFT code, HSE06 single point with band energies, 6 runs (10 atoms, 80 k-points): from 72 s (bands at 1 k-point) to 3.9 min (bands at 10 k-points) on 16 vCPUs, summing to 16 min.", "Our DFT code, HSE06 single point (10 atoms, 80 k-points): 64 s on 16 vCPUs (AMD EPYC).", "Our DFT code, r²SCAN single point with band energies (10 atoms, 147 k-points, bands at 4 k-points): 10 s on 4 vCPUs (AMD EPYC).", "Our DFT code, r²SCAN DFPT permittivity and Born charges with their ground state (10 atoms, 45 k-points): 6.4 min on 4 vCPUs (Intel Xeon 6975P-C).", "Our DFT code, r²SCAN DFPT Γ-point phonons with their ground state (10 atoms, 45 k-points): 38 min on 4 vCPUs (Intel Xeon Platinum 8488C).", "pydefect, finite-size charge corrections, 14 runs: 2 to 5 s each on 4 vCPUs, summing to 47 s.", "Its runs, timed or not, include those on the perfect crystal, and the semilocal search for the defect's structures."]}}